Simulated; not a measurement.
{"subject": "Diffusion of one W adatom on two layers of pseudomorphic Ag on Mo(110)", "series": ["Adatoms on two layers of pseudomorphic Ag on Mo(110), in which the adatom changes", "W adatoms on Mo(110), with a pseudomorphic cap beneath them, in which the cap changes"], "substrate": "The cell has Ag₃₂Mo₄₈ and one adatom, in 10.89 × 10.89 Å at 109°, and is 24.4 Å high. It was cut from the bcc crystal (a = 3.143 Å in r²SCAN+rVV10), with close-packed rows along x, and its lowest 32 atoms are held. The added element's arrangement is a chosen model, begun on the sites that continue the metal's own stacking, and wasn't compared with others, such as mixed, clustered or misfitted ones. The clean slab was relaxed in each semilocal method, also from one random shake, after which it distorted by up to 0.56 Å in r²SCAN+rVV10 (which lowers the cell by 0.04 eV). Each method keeps its own lowest structure, and the others' began from r²SCAN+rVV10's. The lowest site's slab was also relaxed without its adatom. That found nothing lower in r²SCAN+rVV10 and PBEsol. It ended under that clean slab, by 0.12 eV in RPBE (with atoms moved by up to 1.1 Å). So there adsorption energies count from that reconstructed layer, which this cell's size may select, and whose arrangement the site may or may not share. The clean surface's other values, the changes from it and the names of places are of the first structure. No other reconstruction was tried, whatever the real face does.", "method": {"r²SCAN+rVV10": "Plane-wave PAW in the DFT code, with a cutoff of 450 eV (the middle of a smooth one), 3 × 3 k-points centred on Γ, Gaussian smearing of 0.15 eV extrapolated to zero, and a dipole correction. Spin is collinear, with a free moment. Each site and saddle is converged to 0.03 eV/Å on DFT's own forces, and each saddle's DFT curvature along its path is negative or nearly zero, unless a doubt says otherwise. Forces had an SCF tolerance of 1e-6 eV an atom, which is looser than the default. Each energy had the default, and the program's search for lower electronic states.", "PBEsol": "Converged in the same way at its own lattice constant (-0.4%), with a cutoff of 420 eV. Its points began at r²SCAN+rVV10's, and it had no search of its own for other sites or paths.", "RPBE": "Converged in the same way at its own lattice constant (+1.0%), with a cutoff of 420 eV. r²SCAN+rVV10's points didn't give its barriers, so it had a search of its own, from those paths.", "search": "The learned potential PET-MAD-S v1.6.0 and then PET-OMat-S v1.0.0, corrected to this case's 102 r²SCAN+rVV10 points, proposed the structures. From 9 unlike places it found 2 sites and traced 28 paths between sites, and 6 exchanges with one surface atom, of which DFT followed the lowest if it came within about 0.6 eV of the hops. Every energy here is DFT's, but which sites a saddle joins, and the stability of each point in other directions, rest on that corrected potential.", "left_out": "The energies have no zero-point or thermal part, and no spin–orbit coupling. The cell is neutral, and the surface has no defects but those named."}, "known_errors": ["No measurement on a strained, capped, alloyed or partly covered metal was compared. Against 87 measured barriers on flat faces, mostly of metals, r²SCAN+rVV10's median error is 26% (0.08 eV), more often too high than too low, which misses our mark of 20%. Between cases that share an adatom or a substrate and differ by over 0.1 eV, it has the right order in 169 of 186 pairs, with a mean error of 47% of the mean difference. The measurements have errors too, and those of different laboratories sometimes differ severalfold. On the 67 that all three have, the median errors are 25% in r²SCAN+rVV10, 26% in PBEsol and 19% in RPBE.", "Against 26 measured adsorption energies of metal atoms, nearly all on metals, r²SCAN+rVV10's median error is 26% (0.53 eV; always guessing the measured median gives 15%), and it binds too strongly in 21. That misses our mark of 10%.", "A harder search from other starts, begun on another potential, was made for 24 random cases of this sort. It changed none of 31 barriers by over 0.03 eV, and 2 more had a value in only one of the searches. Rearranged structures are only met by chance, and it met one over 0.1 eV below the usual search's lowest in 1 of those cases. In one its lowest site was 1.6 eV (20%) higher.", "In 15 random cases on flat metals, two more layers with a finer k-mesh and more vacuum changed barriers by a mean of 0.01 eV (2% of their mean size) and at most 0.03 eV, and adsorption energies by a mean of 0.04 eV (1% or less of their mean size) and at most 0.14 eV. In 1 case the larger cell gave no barrier. In one more the two cells' lowest sites were unlike structures, 2.8 eV apart.", "In 11 random cases on flat metals, a wider cell changed barriers by a mean of 0.01 eV (3% of their mean size) and at most 0.07 eV, and adsorption energies by a mean of 0.04 eV (1% of their mean size) and at most 0.11 eV. In one more the two cells' lowest sites were unlike structures, 1.1 eV apart."], "meanings": "An adsorption energy is from the clean slab and the free atom, and is negative where the atom binds. A barrier for hopping is the highest saddle on the lowest route that was found from the adatom's lowest site to a copy of it, less that site's energy. A structure counts as rearranged, and not as a site, if an atom of the slab has left its place, or if the adatom lies over 2 Å below where it would touch the slab from above (by covalent radii). In an exchange the adatom takes a surface atom's place, and that atom becomes the adatom. Its barrier also counts from the lowest site.", "doubts": ["Some of these results are doubtful; see the notes after them."], "energies_eV": {"barrier for hopping, in the easiest direction": {"r²SCAN+rVV10": 0.316}, "barrier for hopping, in any other direction": {"r²SCAN+rVV10": 0.332}, "barrier for exchange with a surface atom": {"r²SCAN+rVV10": 0.707, "PBEsol": 0.719}, "adsorption energy": {"r²SCAN+rVV10": -2.663, "PBEsol": -3.164, "RPBE": -2.086}, "energy after an exchange, from the adatom's lowest site": {"r²SCAN+rVV10": -1.23}}, "not_found": ["The barrier for hopping in the easiest direction isn't given in RPBE, as RPBE's lowest route slides a whole endless row of the surface, which only so small a cell allows. That route's top lies 0.15 eV above the site.", "The barrier for hopping in any other direction isn't given in RPBE, as RPBE's lowest route slides a whole endless row of the surface, which only so small a cell allows. That route's top lies 0.15 eV above the site.", "The barrier for hopping in the easiest direction isn't given in PBEsol, as a structure that it uses has a whole endless row of the surface slid along, which only so small a cell allows.", "The barrier for hopping in any other direction isn't given in PBEsol, as a structure that it uses has a whole endless row of the surface slid along, which only so small a cell allows.", "The barrier for exchange with a surface atom isn't given in RPBE, as a structure that it uses has a whole endless row of the surface slid along, which only so small a cell allows."], "agreement_between_methods": ["The adsorption energy spans 1.078 eV among these 3 methods, or 41% of their mean size.", "They agree on the sign of each energy that more than one of them gives."], "routes_in_r²SCAN+rVV10": {"barrier for hopping, in the easiest direction": "The route runs along [001]. On the corrected potential the route has 2 moves, of 0.1 and 3.2 Å, and advances by (1.8, 2.6) Å. A move of under 0.3 Å is the surface's own rearrangement, such as a dimer's flip.", "barrier for hopping, in any other direction": "The route runs across [001]. On the corrected potential the route has 3 moves, of 0.1, 2.6 and 0.1 Å, and advances by (-0.9, 2.6) Å. A move of under 0.3 Å is the surface's own rearrangement, such as a dimer's flip.", "barrier for exchange with a surface atom": "On the corrected potential the Ag atom that is pushed out ends 2.9 Å from where the adatom was, along [001]."}, "sites_and_saddles_in_r²SCAN+rVV10": {"lowest site": {"place": "a long bridge (the lattice's own site)", "nearest_neighbours_A": "1 Ag at 2.77, 2 Ag at 2.78, 1 Ag at 2.79", "height_over_the_clean_slab's_outermost_atom_A": 2.02, "most_displaced_atom_of_the_slab": "Ag, by 0.60 Å", "adatom's_Bader_charge_e": 0.29, "adatom's_Hirshfeld_moment_muB": 4.12, "cell's_moment_muB": 4.57, "change_in_the_work_function_eV": -0.24, "atoms_around_the_adatom_A": "W 0.00 0.00 0.00; Ag -1.36 -1.25 -2.06; Ag 1.37 1.53 -1.88; Ag 1.40 -1.25 -2.05; Ag -1.39 1.51 -1.89; Ag -0.16 -3.75 -2.00"}, "saddle of the hop in the easiest direction": {"energy_over_the_lowest_site_eV": 0.316, "place": "a threefold site", "nearest_neighbours_A": "2 Ag at 2.72, 1 Ag at 2.87", "height_over_the_clean_slab's_outermost_atom_A": 2.21, "most_displaced_atom_of_the_slab": "Ag, by 0.70 Å", "adatom's_Bader_charge_e": 0.24, "adatom's_Hirshfeld_moment_muB": 4.32, "cell's_moment_muB": 4.65, "change_in_the_work_function_eV": -0.3, "adatom's_rough_share_of_the_motion_along_the_path": 0.54, "atoms_around_the_adatom_A": "W 0.00 0.00 0.00; Ag 1.58 0.24 -2.20; Ag -1.33 0.65 -2.29; Ag -0.37 -1.92 -2.09; Ag 0.56 2.74 -1.97; Ag 2.40 -2.35 -2.05; Ag -3.14 -1.64 -2.19"}, "saddle of the hop in another direction": {"energy_over_the_lowest_site_eV": 0.332, "place": "a short bridge", "nearest_neighbours_A": "1 Ag at 2.70, 1 Ag at 2.72, 1 Ag at 2.92", "height_over_the_clean_slab's_outermost_atom_A": 2.1, "most_displaced_atom_of_the_slab": "Ag, by 0.66 Å", "adatom's_Bader_charge_e": 0.24, "adatom's_Hirshfeld_moment_muB": 4.31, "cell's_moment_muB": 4.7, "change_in_the_work_function_eV": -0.27, "adatom's_rough_share_of_the_motion_along_the_path": 0.82, "atoms_around_the_adatom_A": "W 0.00 0.00 0.00; Ag 0.38 -1.47 -2.23; Ag -0.94 1.23 -2.23; Ag 1.79 1.11 -2.03; Ag -2.31 -1.35 -1.96; Ag 3.09 -1.39 -2.05"}, "saddle of the exchange": {"energy_over_the_lowest_site_eV": 0.707, "nearest_neighbours_A": "1 Ag at 2.67, 1 Ag at 2.73, 1 Ag at 2.76, 1 Ag at 2.79", "height_over_the_clean_slab's_outermost_atom_A": 1.88, "most_displaced_atom_of_the_slab": "Ag, by 2.06 Å, with its neighbours 1 W at 2.67, 1 Ag at 2.72, 1 Ag at 2.73, 1 Ag at 2.74 Å", "adatom's_Bader_charge_e": 0.35, "adatom's_Hirshfeld_moment_muB": 3.92, "cell's_moment_muB": 4.57, "change_in_the_work_function_eV": -0.12, "adatom's_rough_share_of_the_motion_along_the_path": 0.29, "atoms_around_the_adatom_A": "W 0.00 0.00 0.00; Ag -1.59 -2.14 -0.21; Ag 0.96 1.64 -1.95; Ag 1.67 -1.03 -1.94; Ag -1.75 1.18 -1.82; Ag -0.09 -3.69 -1.90; Ag -0.26 0.22 -4.16; Ag -3.53 -1.19 -1.87"}, "end of the exchange": {"energy_over_the_lowest_site_eV": -1.23, "nearest_neighbours_A": "1 Ag at 2.68, 1 Ag at 2.71, 1 Ag at 2.73, 1 Ag at 2.74, 2 Ag at 2.75, 1 Ag at 2.76, 1 Ag at 2.88, 1 Ag at 2.90, 1 Ag at 3.08, 1 Ag at 3.20", "height_over_the_clean_slab's_outermost_atom_A": -0.28, "most_displaced_atom_of_the_slab": "Ag, by 2.41 Å, with its neighbours 1 W at 2.68, 1 Ag at 2.76, 2 Ag at 2.88 Å", "place": "in the place of the atom that it pushed out", "adatom's_Bader_charge_e": 0.64, "adatom's_Hirshfeld_moment_muB": 1.98, "cell's_moment_muB": 2.34, "change_in_the_work_function_eV": -0.17, "atoms_around_the_adatom_A": "W 0.00 0.00 0.00; Ag -0.74 -1.17 2.30; Ag 0.71 1.36 -2.23; Ag -0.98 2.52 0.40; Ag -2.70 -0.08 0.49; Ag -1.11 -1.27 -2.18; Ag 2.72 -0.21 0.38; Ag 0.94 -2.56 0.42; Ag 1.61 -1.22 -2.05; Ag 1.73 2.32 0.25; Ag -1.99 1.28 -1.97; Ag -1.79 -2.65 0.22; Ag 3.43 1.26 -2.03"}, "other site 1": {"energy_over_the_lowest_site_eV": 0.043, "place": "a long bridge (the lattice's own site)", "nearest_neighbours_A": "2 Ag at 2.75, 1 Ag at 2.82, 1 Ag at 2.83", "height_over_the_clean_slab's_outermost_atom_A": 2.02, "most_displaced_atom_of_the_slab": "Ag, by 0.29 Å", "adatom's_Bader_charge_e": 0.28, "adatom's_Hirshfeld_moment_muB": 4.14, "cell's_moment_muB": 4.59, "change_in_the_work_function_eV": -0.25, "atoms_around_the_adatom_A": "W 0.00 0.00 0.00; Ag 1.03 1.55 -2.02; Ag -1.13 -1.48 -2.02; Ag 1.61 -1.14 -2.01; Ag -1.70 1.21 -1.92; Ag -0.27 0.20 -4.32"}}, "in_the_other_searches": {"RPBE": {"lowest site": {"nearest_neighbours_A": "2 Ag at 2.80, 1 Ag at 2.83, 1 Ag at 2.84", "size_of_the_adatom's_moment_muB": 3.98}, "saddle of the easiest hop": {"nearest_neighbours_A": "1 Ag at 2.72, 1 Ag at 2.81, 1 Ag at 2.87", "size_of_the_adatom's_moment_muB": 4.08}}}, "clean_surface": {"work_function_eV": {"r²SCAN+rVV10": 4.47, "PBEsol": 4.57, "RPBE": 4.27}, "top_layer's_d_band_centre_from_the_Fermi_level_eV": {"r²SCAN+rVV10": {"Ag": -4.47}}}, "free_atom": {"moment_muB": {"r²SCAN+rVV10": 6.0, "PBEsol": 6.0, "RPBE": 6.0}, "note": "Each is that method's lowest state, while the real atom has 4 unpaired electrons (by ASE's table)."}, "notes_on_the_results": {"doubts": ["r²SCAN+rVV10 converged on a lower saddle than the one given, which the search's last paths don't include, so it may have missed a lower route.", "RPBE converged on a lower minimum than the one given, which the search's last paths don't include, so it may have missed a lower site.", "The search met a structure in which the atom has gone beneath the surface, or displaced or reacted with its atoms, and which is 1.24 eV lower in RPBE. So any barriers are those of a metastable adatom, and the barrier to that structure, which wasn't calculated, may be lower.", "In RPBE a path between sites that is lower than the hop leads down into a rearranged structure, on the corrected potential. It wasn't counted as a hop, so the atom may well sink or react before it hops, and no rates are given.", "At the saddle of the hop in the easiest direction an atom far from the adatom has moved by 0.6 Å, so its energy probably depends on the cell's size.", "At the saddle of the hop in another direction an atom far from the adatom has moved by 0.6 Å, so its energy probably depends on the cell's size."]}, "run_times": ["r²SCAN+rVV10 relaxation of a bulk metal in the DFT code (1 atoms): 9 s on 8 vCPUs (AMD EPYC).", "r²SCAN+rVV10 relaxation of a clean slab (80 atoms): 612 s on 16 vCPUs (AMD EPYC).", "search for sites and paths on the learned potential PET-MAD-S v1.6.0 (81 atoms): 1,403 s on 8 vCPUs (AMD EPYC).", "r²SCAN+rVV10 single points that steer the search in the DFT code, 30 runs (81 atoms): 13 to 26 s each on one H100.", "search for sites and paths on the learned potential PET-OMat-S v1.0.0, corrected to the DFT points so far, 21 runs (81 atoms): 378 to 2,527 s each on 16 vCPUs (AMD EPYC, Intel Xeon).", "search for sites and paths on the learned potential PET-OMat-S v1.0.0, corrected to the DFT points so far, 2 runs (81 atoms): 547 to 2,546 s each on 8 vCPUs (AMD EPYC).", "r²SCAN+rVV10 points that settle a minimum, and its search for lower states, in the DFT code, 6 runs (81 atoms): 33 to 84 s each on one H100.", "r²SCAN+rVV10 points that settle a saddle, and its search for lower states, in the DFT code, 7 runs (81 atoms): 42 to 89 s each on one H100.", "r²SCAN+rVV10 single point of a clean slab, with the search for lower states, in the DFT code (80 atoms): 872 s on 16 vCPUs (AMD EPYC).", "r²SCAN+rVV10 states of a free atom in the DFT code (1 atoms): 31 s on 8 vCPUs (AMD EPYC).", "r²SCAN+rVV10 single points for the adatom's vibrations in the DFT code, 3 runs (81 atoms): 43 to 44 s each on one H100.", "PBEsol relaxation of a bulk metal in the DFT code (1 atoms): 7 s on 8 vCPUs (AMD EPYC).", "PBEsol relaxation of a clean slab, 2 runs (80 atoms): 41 to 298 s each on 16 vCPUs (AMD EPYC).", "PBEsol single point of a clean slab, with the search for lower states, in the DFT code (80 atoms): 490 s on 16 vCPUs (AMD EPYC).", "PBEsol states of a free atom in the DFT code (1 atoms): 13 s on 8 vCPUs (AMD EPYC).", "PBEsol points that settle a minimum, and its search for lower states, in the DFT code, 2 runs (81 atoms): 38 to 50 s each on one H100.", "PBEsol points that settle a saddle, and its search for lower states, in the DFT code, 4 runs (81 atoms): 41 to 50 s each on one H100.", "RPBE relaxation of a bulk metal in the DFT code (1 atoms): 7 s on 8 vCPUs (AMD EPYC).", "RPBE relaxation of a clean slab, 2 runs (80 atoms): 59 to 320 s each on 16 vCPUs (AMD EPYC).", "RPBE single point of a clean slab, with the search for lower states, in the DFT code (80 atoms): 504 s on 16 vCPUs (AMD EPYC).", "RPBE states of a free atom in the DFT code (1 atoms): 13 s on 8 vCPUs (AMD EPYC).", "RPBE points that settle a minimum, and its search for lower states, in the DFT code, 16 runs (81 atoms): 30 to 107 s each on one H100.", "RPBE points that settle a saddle, and its search for lower states, in the DFT code, 22 runs (81 atoms): 34 to 108 s each on one H100.", "RPBE single points that steer the search in the DFT code, 29 runs (81 atoms): 11 to 26 s each on one H100.", "r²SCAN+rVV10 relaxation of a clean slab (80 atoms): 16 s on one H100.", "r²SCAN+rVV10 single point of a clean slab, with the search for lower states, in the DFT code (80 atoms): 68 s on one H100.", "PBEsol relaxation of a clean slab (80 atoms): 16 s on one H100.", "PBEsol single point of a clean slab, with the search for lower states, in the DFT code (80 atoms): 21 s on one H100.", "RPBE relaxation of a clean slab (80 atoms): 13 s on one H100.", "RPBE single point of a clean slab, with the search for lower states, in the DFT code (80 atoms): 25 s on one H100."]}